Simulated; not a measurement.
{"formula": "C7HClKNO4", "space_group": "P2_1/c", "property": "spin–orbit splittings at the band edges", "method": {"name": "r²SCAN with spin–orbit coupling", "program": "dft", "known_error": "In our tests on 11 semiconductors with no atom heavier than tellurium, r²SCAN's split-off energies were typically 5% under the measured ones (in Carrier and Wei, arXiv:cond-mat/0403409), while its gaps are usually too narrow, and its spin splittings have had only one test against measurement (Sakano et al., arXiv:1205.3005)."}, "notes": ["The bands, and so the gap, were made self-consistent with spin–orbit coupling, with no atom moved.", "The crystal has an inversion, which with time reversal keeps every level twofold, so no band's spins are split.", "The remaining notes are on the crystal's structure and ground state.", "The gap in r²SCAN+rVV10 is typically 20 to 30% too narrow, by our tests."], "caution": "The crystal's structure or ground state is in some doubt; see the notes after the results.", "structure": {"cell": {"a": 6.958, "b": 16.977, "c": 6.784, "beta": 101.19}, "sites": [["K", "4e", 0.1503, 0.0617, 0.2805], ["C", "4e", 0.1781, 0.7011, 0.5121], ["C", "4e", 0.2107, 0.6555, 0.0253], ["C", "4e", 0.2729, 0.6202, 0.5721], ["C", "4e", 0.2907, 0.7306, 0.0726], ["C", "4e", 0.4251, 0.1856, 0.7617], ["C", "4e", 0.4693, 0.6184, 0.687], ["C", "4e", 0.4869, 0.7346, 0.1846], ["O", "4e", 0.0077, 0.6995, 0.4144], ["O", "4e", 0.1756, 0.561, 0.5207], ["O", "4e", 0.2458, 0.1826, 0.6588], ["O", "4e", 0.41, 0.1768, 0.2572], ["N", "4e", 0.1468, 0.5931, 0.9858], ["H", "4e", 0.177, 0.2346, 0.6418], ["Cl", "4e", 0.4286, 0.0285, 0.7379]], "relaxed_in": "r²SCAN+rVV10", "starting_structure": "a measured one from the Crystallography Open Database"}, "values": {"r²SCAN_gap_without_the_coupling_eV": 1.7, "r²SCAN_gap_with_the_coupling_eV": 1.7, "valence_top_at": "Γ", "conduction_bottom_at": "Γ", "valence_spin_splitting_meV": 0, "valence_spin_splitting_coefficient_α_eV_Å": 0, "conduction_spin_splitting_meV": 0, "conduction_spin_splitting_coefficient_α_eV_Å": 0}, "ground_state": {"method": "r²SCAN+rVV10", "program": "dft", "energy_above_hull_meV_per_atom": 339, "magnetic_order": "none"}, "notes_on_the_results": {"notes": ["Without the coupling, neither edge is a threefold level that lies clear of the other bands, so no split-off energy is given.", "The remaining notes are on the crystal's structure and ground state.", "Its volume ends 6% smaller than in the measured structure from which it began."]}, "run_times": {"this_property": ["r²SCAN single point, 2 runs (60 atoms): 15 s (16 k-points) and 25 s (60 k-points) on 16 vCPUs (AMD EPYC).", "r²SCAN single point with band energies, 2 runs (60 atoms, 16 k-points): 13 s (bands at 5 k-points) and 25 s (bands at 28 k-points) on 16 vCPUs (AMD EPYC).", "r²SCAN+SOC single point with band energies (60 atoms, 16 k-points, with a search for the band edges over many further k-points): 39 s on 16 vCPUs (AMD EPYC).", "Together these used 31 vCPU-minutes."]}}